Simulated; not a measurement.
{"formula": "HfN", "space_group": "Fm-3m", "property": "dilute substitutional solute", "of": {"solute": "F", "on_the_site_of": "N"}, "method": {"name": "r²SCAN supercell, relaxed in a fixed cell and corrected for its strain", "program": "dft", "known_error": "In pure non-magnetic metals, plain r²SCAN missed 22 measured heats of solution by 0.13 eV on average and up to 0.5, 32 changes of volume by 0.6 Å³ and up to 3.8, with transition metals' the worst, and 18 bindings with a vacancy by 0.07 eV and up to 0.2, and all three heats at saturation were 0.3 to 0.7 eV too high; no compound was checked."}, "notes": ["One atom of F took the place of one of N in a supercell of 54 atoms that repeats every 9.6 Å, and the atoms were relaxed in the fixed cell.", "The values leave out spin–orbit coupling.", "The remaining notes are on the crystal's structure and ground state.", "A real form can lie above another if it is made at high pressure or temperature. DFT can also misrank two forms, as r²SCAN puts rutile above anatase, and hcp Co above bcc."], "caution": "Some of these results are doubtful; see the notes after them.", "structure": {"cell": {"a": 4.525}, "sites": [["Hf", "4a", 0, 0, 0], ["N", "4b", 0.5, 0.5, 0.5]], "relaxed_in": "r²SCAN", "starting_structure": "a measured one from the Crystallography Open Database"}, "values": {"replaces": "N", "heat_of_solution_from_its_element_eV": -2.17, "chemical_potential_of_the_replaced_atom_for_that_heat_from_its_element_eV": -3.23, "heat_of_solution_at_saturation_eV": 2.78, "change_of_volume_Å3_per_solute_atom": 4.5, "strongest_binding_with_a_neighbouring_vacancy_eV": 0.92, "that_vacancy_is_of": "Hf"}, "ground_state": {"method": "r²SCAN", "program": "dft", "energy_above_hull_meV_per_atom": 39, "magnetic_order": "none"}, "notes_on_the_results": {"notes": ["Its heat of solution on N is −2.17 eV, counted from F₂ molecules, so dissolving it gives off heat. That is for the growth of the host that favours the solute most, with a chemical potential, counted from the element at 0 K, of −3.23 eV for N, in equilibrium with solid Hf₃N₂ from the Materials Project. At saturation the heat on N is 2.78 eV, with chemical potentials, counted from the elements at 0 K, of −4.96 eV for F and −3.23 eV for N, in equilibrium with solid Hf₃N₂ from the Materials Project and solid HfF₄ from the Materials Project. The higher the heat at saturation, the less dissolves there. The other elements' sites weren't calculated, and may be cheaper.", "Relaxing moves the nearest atoms: 6 Hf by 0.19 Å outwards. The F stays on the site, and as nearest neighbours has 6 Hf at 2.45 Å. By the cell's stress and the host's bulk modulus, each atom of F would swell the crystal by 4.5 Å³, or 39% of a mean atom's volume. For the fixed cell's strain, 0.02 eV has been taken off its energy there. This state has no moments, and no run started with one on the solute.", "Its binding energy with a vacancy of Hf at 2.26 Å is 0.92 eV, so they attract. There the F, which is on N, moves 0.02 Å away from the empty site. With other neighbours it is 0.05 eV for N at 3.20 Å. Each is counted from the solute and the vacancy in cells of their own, with every cell corrected for its strain. A lone vacancy takes 0.13 eV on N and 0.72 eV on Hf, in the growth for which the heat of solution is given. The vacancies' order may differ at other chemical potentials. No other form of a vacancy was sought, such as one in which another element's atom has moved in or two neighbours have bonded, and that can be much cheaper. A vacancy of Hf is rare on its own, as it takes over 0.3 eV more than the cheapest. But at its best place beside the F it's cheaper than any lone vacancy, and no other there is over 0.3 eV cheaper still, so its binding counts.", "A vacancy of Hf at 2.26 Å gains 0.92 eV beside the F, and alone takes only 0.72 eV in the growth for which the heat of solution is given. So by these energies the F would make its own vacancy, and dissolve more cheaply than the heat of solution says, which is for the lone atom.", "No site between the atoms was calculated. The cell without a vacancy was relaxed again after the F had been pushed 0.3 Å off its place, so that no symmetry could hold it. That gained no more than 0.02 eV. The cells with a vacancy kept their starting symmetry. A lower form may still have been missed. Zero-point motion and the entropy of vibrations are left out.", "The remaining notes are on the crystal's structure and ground state.", "The crystal lies 39 meV per atom above another structure of this formula, one from OQMD in space group P6_3/mmc."]}, "run_times": {"this_property": ["Choice of a supercell: 3 s on 16 vCPUs (AMD EPYC).", "r²SCAN single point, 3 runs (2 atoms, 18×18×18 k-mesh): 5 to 7 s each on 4 vCPUs (AMD EPYC), summing to 17 s.", "r²SCAN single point, 5 runs (6×6×6 k-mesh): from 28 s to 2.8 min (both of those: 53 atoms) on 16 vCPUs (AMD EPYC), summing to 5.9 min.", "r²SCAN relaxation in a fixed cell, 11 runs (3×3×3 k-mesh): from 15 s (54 atoms, 4 steps) to 2.2 min (54 atoms, 6 steps) on 16 vCPUs, summing to 8.0 min.", "Together these used 3.7 vCPU-hours.", "Its runs, timed or not, include those on the perfect crystal, but not any shared ones behind its elements' energies and its competing phases."]}}